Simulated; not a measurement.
{"material": "amorphous SiO₂/largely crystalline HfO₂ with an oxide layer of 75% Sn and 25% Nd", "family": "dipole layers between amorphous silica and largely crystalline hafnia", "design": {"dopant": "Sn", "codopant": "Nd", "share": 25}, "added_cations_1e14_per_cm2": {"Nd": 1.81, "Sn": 5.44}, "method": "Learned potentials made this structure. NEP89 quenched the two films, and PET-MAD relaxed them, and then, with every mass set to 25 u, melted the middle of the stack at 5000 K, held it at 3200 K for 4.5 ps, cooled it to 1400 K in 9 ps and then to 100 K, and relaxed it. r²SCAN in our DFT code at 500 eV (PAW, Γ point, dipole correction) then relaxed it for up to 12 steps, towards 0.12 eV/Å. Atoms tagged 0 stayed where the potentials put them, and those tagged 2 moved as one body. The undoped stacks' and crystalline oxides' values were calculated beforehand in our DFT code, with the same PAW files. A threshold shift is the vacuum step of a blank, which is the same stack with a layer of HfO₂, less this stack's. The learned potential is poor for open 4f shells, so it melted La in place of Nd, and only the DFT relaxation tells the two apart. There Nd is trivalent, with its 4f electrons held in the core, so their levels are left out of the gap.", "check_against_measurements": "This method missed its check: for six elements, differences between mean shifts were 0.32 V off, where 0.25 was allowed and predicting no change gives 0.44. That supports a large change's direction, and not its size. The other quantities are unchecked. No measured shift was compared for Nd. No measured shift was compared for Sn.", "limits": "There is no silicon channel, gate metal or fixed charge, and the layer was put at the interface by hand. The potentials have no explicit long-range electrostatics. PET-MAD's energies favour large dipoles more than r²SCAN's do, so it probably exaggerates differences between layers. The slab's free faces can set its gap. The melt's height is fixed by an assumed volume for each oxide, which the added thickness mostly repeats.", "note": "This is one small glass. Its step scatters from glass to glass by 0.6 to 1.2 V, depending on the layer, so only the mean of many is a prediction. A state's shares are as our DFT code divides it among the atoms, and another division would give other shares.", "caution": "Some of these results are doubtful; see the notes after them.", "zero_of_the_shifts": "The blank only adds HfO₂ to HfO₂, which should shift nothing, yet its vacuum step lies 0.26 ± 0.05 V from that of the stack with no layer, for an unknown cause. So the zero of these shifts is unsure by about that much, and those from the blank were mostly more negative than the measured ones. This layer's mean shift is negative from the blank and positive from the stack with no layer, so the calculation doesn't show which way it moves a threshold.", "threshold_shift_of_all_cells_V": {"mean": -0.174, "standard_error": 0.07, "cells": 122, "mean_from_the_stack_with_no_layer": 0.072}, "r2SCAN": {"vacuum_step_hafnia_less_silica_eV": -1.637, "slab_gap_eV": 3.424, "highest_filled_state_shares": {"Si": 0.0, "O": 0.96, "Hf": 0.03, "Sn": 0.01, "Nd": 0.0}, "lowest_empty_state_shares": {"Si": 0.03, "O": 0.6, "Hf": 0.07, "Sn": 0.3, "Nd": 0.01}, "threshold_shift_V": 0.129, "largest_force_left_eV_per_angstrom": 0.092, "dopants": {"Nd": {"effective_coordination_number": 6.66, "oxygen_bond_angstrom": 2.467, "share_of_its_oxygens_on_Si": 0.23, "share_of_its_oxygens_on_Hf": 0.92}, "Sn": {"effective_coordination_number": 4.67, "oxygen_bond_angstrom": 2.01, "share_of_its_oxygens_on_Si": 0.36, "share_of_its_oxygens_on_Hf": 0.64}}, "Si_O_Si_bridges": 39, "oxygens_on_one_Si": 18, "O_O_bonds": 0}, "structure_from_the_learned_potentials": {"cell_angstrom": [10.5, 10.5, 29.0], "elements": "Si O O O O O O Si O Si O O Si O Si Si O O O O O O O Si O Si Si Si O Si O O Si O Si O O O Si Si O O O O O O Si Si O O O O O O Si Si O O O O O Si Si O O O O Si O Si O Si O Hf Hf O Hf Hf Hf O O Hf Hf O O Hf Hf O Hf O O O O O O O Hf O Hf Hf O O O Hf O O O O O O Hf O O Hf O O O Hf O O O Hf O O O Hf O Hf O O O O O O O Hf Hf O Hf Hf O O O O O Sn O O Sn O O O O O O Sn O Sn Nd O O O Sn Nd Sn O O", "tags": "00010101010100010110011010101001110000010110100111100011001011001011111012222121222122121121212221111221221122111111122222211221112121211221211111111111111111111111111", "positions_angstrom": [[4.192, 7.309, 6.138], [10.113, 2.678, 6.814], [5.676, 0.878, 5.016], [3.671, 5.593, 12.597], [7.445, 2.252, 6.521], [6.601, 4.728, 12.502], [2.158, 2.069, 6.292], [3.061, 8.121, 17.944], [2.629, 6.923, 5.91], [9.965, 4.465, 11.52], [1.363, 6.406, 8.238], [2.044, 6.351, 10.734], [7.486, 5.762, 8.472], [6.693, 7.176, 8.359], [5.198, 10.013, 5.835], [8.402, 0.278, 9.656], [8.448, 8.192, 6.271], [7.321, 5.177, 9.957], [10.465, 7.84, 10.17], [10.499, 6.681, 5.87], [5.989, 3.708, 5.148], [3.393, 2.708, 10.53], [3.738, 3.776, 14.989], [3.377, 1.341, 7.088], [0.759, 9.347, 12.273], [1.363, 6.176, 6.61], [10.017, 8.886, 11.352], [5.959, 2.256, 5.898], [5.401, 8.767, 9.858], [1.162, 3.162, 6.974], [6.44, 9.789, 6.856], [4.124, 1.381, 16.343], [0.772, 6.466, 9.761], [9.576, 10.348, 10.699], [8.837, 1.728, 7.118], [5.156, 6.067, 5.778], [8.263, 9.516, 8.674], [6.666, 4.734, 7.518], [5.213, 7.354, 8.976], [9.4, 5.844, 14.115], [4.788, 8.552, 5.232], [4.696, 0.482, 11.249], [4.584, 6.362, 10.109], [4.737, 2.256, 6.998], [7.054, 0.298, 10.523], [1.644, 3.34, 8.529], [6.424, 5.077, 5.924], [5.845, 9.812, 11.013], [8.827, 8.32, 12.275], [6.18, 9.116, 12.448], [9.692, 5.721, 12.536], [8.926, 6.031, 7.788], [8.643, 1.626, 8.726], [3.774, 10.405, 6.504], [4.68, 2.104, 11.31], [7.1, 4.048, 11.118], [4.245, 7.67, 7.735], [7.83, 5.786, 5.423], [3.517, 8.12, 11.959], [1.404, 4.589, 6.287], [9.596, 4.305, 14.647], [0.29, 3.518, 15.407], [8.938, 6.659, 6.278], [8.978, 0.225, 6.506], [0.588, 3.502, 12.124], [2.813, 1.052, 8.585], [10.337, 5.179, 10.107], [2.184, 2.182, 9.562], [0.991, 1.484, 10.346], [3.502, 6.618, 11.345], [8.622, 3.525, 11.345], [8.029, 9.513, 7.064], [0.88, 10.296, 15.493], [9.587, 1.545, 23.558], [4.34, 9.378, 22.457], [0.841, 7.939, 23.981], [6.088, 1.543, 23.558], [0.422, 8.417, 15.953], [9.587, 6.794, 23.557], [6.705, 1.981, 18.793], [2.589, 8.262, 22.164], [7.837, 9.381, 22.46], [2.589, 6.791, 23.554], [4.105, 7.906, 16.693], [0.835, 5.499, 23.923], [0.838, 4.128, 22.455], [2.391, 5.713, 19.916], [7.833, 5.501, 23.93], [2.774, 0.304, 19.813], [0.963, 9.812, 20.271], [7.839, 2.693, 23.984], [6.387, 9.175, 15.352], [6.089, 3.014, 22.168], [2.564, 4.544, 18.314], [7.84, 7.942, 23.984], [4.338, 7.94, 23.983], [7.837, 4.131, 22.458], [7.809, 6.877, 19.8], [4.646, 9.885, 16.286], [7.727, 9.2, 17.013], [0.612, 6.647, 19.768], [2.588, 3.011, 22.163], [4.336, 2.69, 23.982], [3.213, 1.817, 14.522], [7.834, 0.252, 23.932], [9.576, 0.292, 21.973], [4.551, 2.521, 12.927], [3.093, 9.749, 18.019], [0.841, 2.69, 23.982], [2.584, 0.287, 21.972], [0.83, 3.351, 18.408], [7.691, 7.251, 17.021], [4.379, 4.628, 20.325], [5.992, 0.309, 19.815], [9.731, 1.73, 18.964], [4.405, 9.604, 20.366], [4.374, 1.573, 19.858], [0.839, 9.378, 22.456], [9.587, 8.266, 22.169], [6.084, 0.291, 21.972], [0.835, 0.249, 23.925], [4.338, 4.129, 22.455], [2.585, 5.537, 21.971], [9.646, 9.34, 17.806], [2.042, 1.81, 18.674], [6.089, 6.791, 23.557], [6.082, 5.54, 21.971], [6.258, 5.624, 19.903], [0.852, 4.124, 20.29], [5.701, 5.283, 18.002], [4.339, 0.248, 23.928], [7.835, 9.893, 20.201], [6.089, 8.264, 22.169], [6.021, 9.892, 17.913], [9.576, 5.541, 21.972], [8.22, 2.64, 17.713], [9.692, 10.382, 19.589], [9.588, 3.015, 22.169], [2.588, 1.542, 23.555], [2.538, 9.278, 13.202], [4.338, 5.498, 23.927], [7.258, 3.798, 16.383], [8.102, 0.839, 16.568], [3.863, 10.246, 14.458], [9.44, 1.155, 13.391], [9.404, 5.669, 19.86], [2.257, 0.866, 12.925], [3.459, 7.257, 19.225], [0.505, 1.517, 12.238], [10.055, 2.444, 16.424], [1.123, 4.41, 16.431], [5.266, 5.88, 15.021], [2.048, 8.042, 14.678], [9.442, 4.332, 18.303], [10.41, 6.722, 15.009], [6.765, 5.705, 16.309], [1.648, 7.569, 17.316], [7.527, 8.487, 13.755], [4.444, 3.082, 18.153], [6.01, 2.888, 10.764], [1.28, 2.544, 14.58], [7.719, 4.331, 20.331], [4.979, 4.492, 13.56], [2.824, 5.978, 15.666], [9.649, 0.72, 15.288], [8.953, 9.17, 15.169], [7.888, 6.491, 14.376]]}, "structure_after_r2SCAN": {"cell_angstrom": [10.5, 10.5, 29.0], "elements": "Si O O O O O O Si O Si O O Si O Si Si O O O O O O O Si O Si Si Si O Si O O Si O Si O O O Si Si O O O O O O Si Si O O O O O O Si Si O O O O O Si Si O O O O Si O Si O Si O Hf Hf O Hf Hf Hf O O Hf Hf O O Hf Hf O Hf O O O O O O O Hf O Hf Hf O O O Hf O O O O O O Hf O O Hf O O O Hf O O O Hf O O O Hf O Hf O O O O O O O Hf Hf O Hf Hf O O O O O Sn O O Sn O O O O O O Sn O Sn Nd O O O Sn Nd Sn O O", "tags": "00010101010100010110011010101001110000010110100111100011001011001011111012222121222122121121212221111221221122111111122222211221112121211221211111111111111111111111111", "positions_angstrom": [[4.192, 7.309, 6.138], [10.113, 2.678, 6.814], [5.676, 0.878, 5.016], [3.716, 5.634, 12.595], [7.445, 2.252, 6.521], [6.718, 4.686, 12.474], [2.158, 2.069, 6.292], [3.233, 8.277, 17.691], [2.629, 6.923, 5.91], [9.984, 4.532, 11.379], [1.363, 6.406, 8.238], [2.039, 6.301, 10.745], [7.486, 5.762, 8.472], [6.693, 7.176, 8.359], [5.198, 10.013, 5.835], [8.438, 0.28, 9.644], [8.448, 8.192, 6.271], [7.347, 5.183, 9.955], [10.563, 7.9, 10.126], [10.499, 6.681, 5.87], [5.989, 3.708, 5.148], [3.451, 2.733, 10.483], [3.906, 3.847, 14.976], [3.377, 1.341, 7.088], [0.88, 9.418, 12.212], [1.363, 6.176, 6.61], [10.143, 8.975, 11.284], [5.959, 2.256, 5.898], [5.413, 8.783, 9.819], [1.162, 3.162, 6.974], [6.44, 9.789, 6.856], [4.36, 1.5, 16.195], [0.795, 6.494, 9.741], [9.654, 10.389, 10.625], [8.837, 1.728, 7.118], [5.156, 6.067, 5.778], [8.263, 9.516, 8.674], [6.666, 4.734, 7.518], [5.213, 7.354, 8.976], [9.482, 5.997, 13.9], [4.788, 8.552, 5.232], [4.734, 0.492, 11.208], [4.591, 6.334, 10.08], [4.737, 2.256, 6.998], [7.107, 0.298, 10.536], [1.644, 3.34, 8.529], [6.424, 5.077, 5.924], [5.88, 9.817, 10.964], [8.948, 8.405, 12.201], [6.215, 9.092, 12.382], [9.668, 5.83, 12.317], [8.926, 6.031, 7.788], [8.643, 1.626, 8.726], [3.774, 10.405, 6.504], [4.733, 2.118, 11.253], [7.173, 4.018, 11.071], [4.245, 7.67, 7.735], [7.83, 5.786, 5.423], [3.573, 8.136, 11.819], [1.404, 4.589, 6.287], [9.696, 4.462, 14.429], [0.424, 3.702, 15.135], [8.938, 6.659, 6.278], [8.978, 0.225, 6.506], [0.698, 3.699, 11.994], [2.813, 1.052, 8.585], [10.318, 5.22, 9.961], [2.214, 2.202, 9.55], [1.03, 1.534, 10.37], [3.508, 6.606, 11.301], [8.703, 3.506, 11.26], [8.029, 9.513, 7.064], [1.085, 10.459, 15.302], [9.809, 1.771, 23.224], [4.561, 9.604, 22.123], [1.063, 8.165, 23.647], [6.31, 1.769, 23.224], [0.607, 8.547, 15.714], [9.809, 7.02, 23.223], [6.842, 2.247, 18.499], [2.811, 8.488, 21.83], [8.059, 9.607, 22.126], [2.811, 7.017, 23.22], [4.297, 8.027, 16.472], [1.057, 5.725, 23.59], [1.06, 4.354, 22.121], [2.63, 5.888, 19.592], [8.055, 5.727, 23.596], [2.978, 0.538, 19.482], [1.176, 10.055, 19.963], [8.061, 2.919, 23.65], [6.592, 9.351, 15.213], [6.311, 3.24, 21.835], [2.802, 4.802, 17.924], [8.062, 8.169, 23.651], [4.56, 8.166, 23.649], [8.059, 4.357, 22.124], [8.006, 7.131, 19.534], [4.844, 10.018, 16.103], [7.933, 9.348, 16.896], [0.84, 6.849, 19.488], [2.81, 3.237, 21.829], [4.558, 2.916, 23.649], [3.347, 1.89, 14.434], [8.055, 0.478, 23.599], [9.798, 0.518, 21.639], [4.634, 2.576, 12.859], [3.241, 9.904, 17.729], [1.063, 2.916, 23.648], [2.806, 0.513, 21.638], [1.044, 3.577, 18.072], [7.877, 7.406, 16.816], [4.588, 4.827, 20.001], [6.184, 0.577, 19.519], [9.951, 2.009, 18.718], [4.603, 9.854, 20.042], [4.546, 1.811, 19.545], [1.061, 9.604, 22.122], [9.809, 8.492, 21.835], [6.306, 0.517, 21.639], [1.057, 0.475, 23.592], [4.56, 4.355, 22.122], [2.807, 5.763, 21.637], [9.88, 9.539, 17.579], [2.263, 2.04, 18.286], [6.31, 7.017, 23.223], [6.304, 5.766, 21.637], [6.465, 5.848, 19.589], [1.128, 4.314, 19.955], [5.876, 5.449, 17.718], [4.561, 0.474, 23.594], [8.047, 10.14, 19.854], [6.311, 8.49, 21.835], [6.203, 10.058, 17.71], [9.798, 5.767, 21.638], [8.4, 2.895, 17.495], [9.91, 10.66, 19.323], [9.81, 3.242, 21.835], [2.81, 1.768, 23.222], [2.693, 9.393, 13.024], [4.56, 5.724, 23.593], [7.44, 3.982, 16.12], [8.294, 1.022, 16.462], [4.016, 10.363, 14.303], [9.565, 1.304, 13.32], [9.608, 5.94, 19.528], [2.41, 0.976, 12.804], [3.667, 7.484, 19.002], [0.664, 1.744, 12.268], [10.25, 2.642, 16.208], [1.284, 4.627, 16.096], [5.38, 6.017, 14.839], [2.224, 8.155, 14.492], [9.662, 4.6, 17.988], [10.506, 6.909, 14.729], [6.942, 5.885, 16.048], [1.834, 7.684, 17.076], [7.661, 8.634, 13.638], [4.63, 3.295, 17.824], [6.074, 2.874, 10.701], [1.407, 2.705, 14.314], [7.931, 4.55, 19.979], [5.085, 4.539, 13.493], [3.024, 6.126, 15.48], [9.825, 0.845, 15.199], [9.123, 9.329, 15.028], [7.971, 6.625, 14.21]]}, "notes_on_the_results": {"known_limit": "Where our DFT code holds a lanthanide's 4f shell in the core, it uses pslibrary's PAW files with an added f projector. That projector was set by agreement with VASP, so a repeat in VASP isn't wholly independent. "}, "run_times": ["melt and quench of 2 cells with the learned potential PET-MAD, 64 runs (167 atoms): 2,183 to 5,127 s each on 4 vCPUs (AMD EPYC, Intel Xeon).", "r²SCAN relaxation in our DFT code, 128 runs (167 atoms): 126 to 1,354 s each on 16 vCPUs (AMD EPYC, Intel Xeon).", "HSE06 single point in our DFT code, 3 runs (167 atoms): 932 to 1,155 s each on 16 vCPUs (Intel Xeon)."]}